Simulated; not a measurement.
{"formula": "Mg3Au2", "space_group": "P-3m1", "property": "relaxed structure and formation energy", "method": {"name": "r²SCAN", "program": "our DFT code", "known_error": "On alloys and other crystals with few anions or none in our tests, it missed measured formation enthalpies by 0.05 eV per atom and volumes by 1.5% on average. Its competing phases and elements may have used one too. Put on one zero, their energies agreed within 0.13 meV per atom in nine of ten, but about one magnetic run in fifty ended in another state."}, "notes": ["A learned potential took the relaxation's first steps, and DFT finished it. No distortion of lower symmetry was looked for, except any that an order of spins or orbitals brings, so the crystal may be unstable against one.", "The values with spin–orbit coupling rest on a further run, with no atom moved. All the others leave it out. In our tests on six compounds, our DFT code and VASP differed by 0.01 eV per atom on average in the coupling's effect on the formation energy.", "The hull is built from a list of measured and predicted phases of these elements, in the same method. Most of those were relaxed by a learned potential and then loosely by DFT, which in a few left the potential's cell as it was.", "In our tests the cohesive energies of 22 transition metals missed by 0.4 eV per atom on average, and a compound carries its elements' errors in proportion.", "The states at the Fermi level are averaged over about 0.1 eV.", "A label such as Mg1 counts that element's sites, in the structure's order.", "The formation energy is relative to hcp Mg and fcc Au."], "caution": "Some of these results are doubtful; see the notes after them.", "values": {"formation_energy_eV_per_atom": -0.544, "energy_above_hull_meV_per_atom": 12, "cohesive_energy_eV_per_atom": 2.94, "band_gap_eV": 0.0, "states_at_fermi_level_per_eV_per_atom": 0.4, "unenhanced_sommerfeld_coefficient_mJ_per_K2_per_mol_of_atoms": 0.93, "density_g_per_cm3": 7.77, "volume_Å3_per_atom": 19.95, "magnetic_order": "none", "formation_energy_with_spin_orbit_eV_per_atom": -0.563, "band_gap_with_spin_orbit_eV": 0.0, "states_at_fermi_level_with_spin_orbit_per_eV_per_atom": 0.43, "dimensions_of_bonding": 3, "is_polar": false, "nearest_neighbours_Å": {"Mg–Au": 2.74}, "neighbours": {"Mg1": "6 Au at 2.78 Å and 6 Mg at 3.26 Å", "Mg2": "5 Au (1 at 2.74, 3 at 2.81 and 1 at 2.85 Å) and 6 Mg (3 at 3.13 and 3 at 3.26 Å)", "Au": "8 Mg at 2.74 to 2.85 Å and 3 Au at 3.20 Å"}, "lowest_mixture_of_other_formulas": [{"formula": "Mg5Au3", "space_group": "I4/mcm", "share_of_atoms": 0.8, "formation_energy_eV_per_atom": -0.542, "structure_is_from": "Alexandria"}, {"formula": "MgAu", "space_group": "Pm-3m", "share_of_atoms": 0.2, "formation_energy_eV_per_atom": -0.61, "structure_is_from": "the Materials Project"}], "energy_above_that_mixture_meV_per_atom": 12}, "structure": {"cell": {"a": 4.54, "c": 5.589}, "sites": [["Mg", "1a", 0, 0, 0], ["Mg", "2d", "1/3", "2/3", 0.3468], ["Au", "2d", "1/3", "2/3", 0.8363]], "relaxed_in": "r²SCAN", "before_relaxation": {"source": "a calculated one from the Alexandria database", "space_group": "P-3m1", "cell": {"a": 4.57, "c": 5.67}, "sites": [["Mg", "1a", 0, 0, 0], ["Mg", "2d", "1/3", "2/3", 0.3467], ["Au", "2d", "1/3", "2/3", 0.8356]]}}, "notes_on_the_results": {"notes": ["Learned potentials relaxed some other structures of this formula and put them higher, and DFT didn't calculate them, so one may still be lower. The nearest is in space group R-3, and is estimated to lie about 25 meV per atom higher.", "The relaxed crystal is itself among the listed phases, one from Alexandria.", "No lower state came from starting with parallel spins."]}, "run_times": {"relaxation_and_ground_state": ["The learned potential PET-MAD, first guess at the structure, which DFT may not use (5 atoms): 11 s on 4 vCPUs (Intel Xeon).", "Our DFT code, r²SCAN single point, 5 runs (5 atoms): from 8 s (448 k-points, light settings) to 11 s (448 k-points, spin-polarised, light settings) on 4 vCPUs (AMD EPYC), summing to 47 s.", "Our DFT code, r²SCAN relaxation (5 atoms, 448 k-points, 4 steps): 14 s on 4 vCPUs (AMD EPYC).", "Our DFT code, r²SCAN relaxation (5 atoms, 972 k-points, 6 steps): 9 s on 16 vCPUs (AMD EPYC).", "Our DFT code, r²SCAN single point with band energies (5 atoms, 525 k-points, bands at 231 k-points): 14 s on 4 vCPUs (AMD EPYC).", "Our DFT code, r²SCAN single point with density of states (5 atoms, 243 k-points, 1,944-point k-mesh for the density of states): 13 s on 4 vCPUs (AMD EPYC).", "Our DFT code, r²SCAN+SOC single point with density of states (5 atoms, 243 k-points, 1,944-point k-mesh for the density of states): 13 s on 16 vCPUs (AMD EPYC).", "Together these used 12 vCPU-minutes."]}}